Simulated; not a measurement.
{"formula": "NaI", "space_group": "Fm-3m", "property": "sound speeds, the Debye temperature, and rough estimates of the thermal conductivity", "method": {"name": "Christoffel's equation for sound, starting from the crystal as relaxed in SCAN", "program": "VASP 6.6.1", "run_in": "SCAN", "by_quantity": ["Debye temperature, longitudinal speed of sound, transverse speed of sound: SCAN, from the elastic constants"], "in_general": "The elastic constants, from strained cells in the ground state's own method, give the speeds and the Debye temperature. Cahill's model gives the conductivity of a glass, and Slack's formula a rough one for the crystal, with no scattering calculated and the anharmonicity guessed from Poisson's ratio. In our test on 51 measured crystals, with r²SCAN's elastic constants, Slack's was typically off by a factor of 2.6, either way. The ground state's own program gives the stresses. Our own scripts fit the elastic constants to them, and apply the published formulas."}, "values": {"longitudinal_sound_speed_of_a_polycrystal_in_km/s": 2.84, "shear_sound_speed_of_a_polycrystal_in_km/s": 1.63, "Debye_mean_of_the_sound_speeds_in_km/s": 1.8, "highest_sound_speed_in_any_direction_in_km/s": 3.11, "lowest_sound_speed_in_any_direction_in_km/s": 1.44, "acoustic_impedance_of_a_polycrystal_in_MRayl": 10.6, "Debye_temperature_from_the_elastic_constants_in_K": 166, "least_lattice_thermal_conductivity_at_300_K_by_Cahill's_model_in_W/(m_K)": 0.32, "lattice_thermal_conductivity_at_300_K_by_Slack's_formula_in_W/(m_K)": 3.2}, "structure": {"cell": {"a": 6.434}, "sites": [["Na", "4a", 0, 0, 0], ["I", "4b", 0.5, 0.5, 0.5]], "relaxed_in": "SCAN", "starting_structure": "a measured one from the Crystallography Open Database"}, "notes_on_the_results": {"notes": ["Sound, from the elastic constants by VASP's SCAN: in a polycrystal 2.84 km/s lengthwise and 1.63 in shear, from a bulk modulus of 16.8 GPa, a shear modulus of 10.0 GPa and a density of 3.74 g/cm³. Its acoustic impedance is 10.6 MRayl.", "The three waves' speeds in km/s are 3.11, 1.44 and 1.44 along a. Over all directions they range from 1.44 to 3.11.", "Debye temperature: 166 K, from a mean speed of 1.80 km/s, which is over the single crystal's directions and weights the slowest waves most.", "Cahill's model gives 0.32 W/(m K) at 300 K for the conductivity that its lattice would have as a glass, which is roughly the least that it could have.", "Slack's formula gives 3.2 W/(m K) at 300 K, for 2 atoms in the primitive cell and a Grüneisen parameter of 1.51, which is only guessed from Poisson's ratio, 0.25. No scattering of phonons was calculated."]}, "run_times": {"this_calculation": ["The learned potential PET-OMat, finite-difference Hessian to precondition DFT's relaxation, 2 runs (2 atoms): 1 s each on 4 vCPUs (AMD EPYC).", "VASP, SCAN relaxation in a fixed cell for the elastic constants, 2 runs (2 atoms, 7×7×7 k-mesh, 1 step): 48 to 55 s each on 4 vCPUs (Intel Xeon).", "Together these used 7.0 vCPU-minutes."]}}